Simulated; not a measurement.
{"material": "amorphous SiO₂/largely crystalline HfO₂ with an oxide layer of 75% Ag and 25% B", "family": "dipole layers between amorphous silica and largely crystalline hafnia", "design": {"dopant": "B", "codopant": "Ag", "share": 75}, "added_cations_1e14_per_cm2": {"Ag": 5.44, "B": 1.81}, "method": "Learned potentials made this structure. NEP89 quenched the two films, and PET-MAD relaxed them, and then, with every mass set to 25 u, melted the middle of the stack at 5000 K, held it at 3200 K for 4.5 ps, cooled it to 1400 K in 9 ps and then to 100 K, and relaxed it. r²SCAN at 500 eV (PAW, Γ point, dipole correction) then relaxed it for up to 12 steps, towards 0.12 eV/Å. Atoms tagged 0 stayed where the potentials put them, and those tagged 2 moved as one body. The undoped stacks' and crystalline oxides' values were calculated beforehand in the DFT code, with the same PAW files. A threshold shift is the vacuum step of a blank, which is the same stack with a layer of HfO₂, less this stack's.", "check_against_measurements": "This method missed its check: for six elements, differences between mean shifts were 0.32 V off, where 0.25 was allowed and predicting no change gives 0.44. That supports a large change's direction, and not its size. The other quantities are unchecked. No measured shift was compared for Ag. No measured shift was compared for B.", "limits": "There is no silicon channel, gate metal or fixed charge, and the layer was put at the interface by hand. The potentials have no explicit long-range electrostatics. PET-MAD's energies favour large dipoles more than r²SCAN's do, so it probably exaggerates differences between layers. The slab's free faces can set its gap. The melt's height is fixed by an assumed volume for each oxide, which the added thickness mostly repeats.", "note": "This is one small glass. Its step scatters from glass to glass by 0.6 to 1.2 V, depending on the layer, so only the mean of many is a prediction. A state's shares are as the DFT code divides it among the atoms, and another division would give other shares.", "zero_of_the_shifts": "The blank only adds HfO₂ to HfO₂, which should shift nothing, yet its vacuum step lies 0.26 ± 0.05 V from that of the stack with no layer, for an unknown cause. So the zero of these shifts is unsure by about that much, and those from the blank were mostly more negative than the measured ones.", "threshold_shift_of_all_cells_V": {"mean": -0.777, "standard_error": 0.094, "cells": 124, "mean_from_the_stack_with_no_layer": -0.51}, "r2SCAN": {"vacuum_step_hafnia_less_silica_eV": -0.975, "slab_gap_eV": 2.821, "highest_filled_state_shares": {"O": 0.35, "Si": 0.02, "Hf": 0.0, "Ag": 0.63, "B": 0.0}, "lowest_empty_state_shares": {"O": 0.45, "Si": 0.03, "Hf": 0.11, "Ag": 0.4, "B": 0.0}, "threshold_shift_V": -0.032, "largest_force_left_eV_per_angstrom": 0.111, "dopants": {"Ag": {"effective_coordination_number": 3.45, "oxygen_bond_angstrom": 2.364, "share_of_its_oxygens_on_Si": 0.53, "share_of_its_oxygens_on_Hf": 0.74}, "B": {"effective_coordination_number": 2.91, "oxygen_bond_angstrom": 1.365, "share_of_its_oxygens_on_Si": 0.17, "share_of_its_oxygens_on_Hf": 0.83}}, "Si_O_Si_bridges": 43, "oxygens_on_one_Si": 10, "O_O_bonds": 0}, "structure_from_the_learned_potentials": {"cell_angstrom": [10.5, 10.5, 29.0], "elements": "O Si O Si O O O O O O Si O Si O O O O Si O Si O O O Si O O Si O O O O Si Si Si O O Si O Si O O O O O O O Si Si Si O Si O Si Si O Si O O O O Si O Si Si O O O O O O Si O O Hf O O Hf Hf Hf Hf O Hf O O Hf O Hf Hf Hf Hf O Hf O O O Hf O O Hf Hf O O O O O O O O O O O Hf Hf O O O O O Hf O Hf Hf O Hf Hf O O O Hf O O O O O O O Hf O O O O O O O Ag Ag O Ag B O O Ag Ag O B O Ag O", "tags": "01110011101001001010010001100110000011100011000111010000011110111111101121121222211212222111122112211222212212121121222121121112222112111112121111111111111111", "positions_angstrom": [[3.092, 1.121, 7.834], [0.695, 8.24, 11.922], [5.346, 6.074, 9.925], [6.979, 10.269, 10.894], [2.183, 6.984, 6.042], [3.866, 6.94, 8.083], [1.809, 2.539, 9.639], [0.079, 7.423, 10.641], [4.24, 1.289, 13.367], [9.058, 6.115, 8.752], [5.719, 0.695, 13.367], [5.565, 9.463, 7.675], [1.804, 0.98, 8.799], [0.356, 4.789, 9.906], [3.583, 2.873, 6.02], [0.832, 9.074, 6.681], [0.418, 9.882, 11.768], [8.568, 6.41, 7.241], [2.095, 10.35, 9.863], [7.041, 9.083, 8.237], [3.903, 4.361, 8.317], [10.235, 7.777, 13.128], [1.005, 6.893, 8.354], [4.42, 4.039, 6.802], [9.868, 6.897, 6.352], [5.249, 7.258, 12.237], [8.444, 2.284, 13.606], [9.535, 0.22, 5.673], [8.294, 2.97, 8.302], [9.592, 1.355, 10.214], [5.812, 10.236, 12.009], [8.001, 0.454, 6.206], [0.483, 0.132, 6.408], [3.167, 1.306, 6.229], [6.786, 10.088, 5.468], [8.024, 4.979, 6.619], [1.558, 4.377, 13.558], [5.94, 4.571, 12.081], [7.606, 4.433, 11.935], [7.524, 7.674, 7.483], [7.779, 2.079, 6.027], [0.487, 0.898, 7.854], [6.832, 9.026, 9.829], [7.655, 6.02, 11.459], [7.997, 10.326, 7.735], [5.934, 3.531, 7.009], [3.774, 6.914, 6.439], [8.263, 2.218, 9.758], [1.676, 3.987, 10.408], [5.994, 0.021, 14.814], [7.532, 3.424, 6.951], [2.92, 5.298, 13.61], [3.947, 5.738, 9.19], [5.308, 9.598, 6.078], [4.627, 8.132, 5.727], [0.841, 7.464, 6.83], [4.285, 0.281, 5.661], [7.02, 1.164, 10.023], [8.372, 10.022, 11.644], [2.26, 7.907, 12.166], [9.706, 0.436, 11.594], [4.343, 5.45, 5.975], [10.489, 6.309, 9.491], [5.995, 6.126, 11.422], [8.043, 3.46, 10.751], [0.341, 5.362, 14.039], [1.495, 3.784, 12.022], [2.83, 5.23, 10.277], [9.624, 1.529, 12.786], [1.712, 0.873, 5.596], [10.042, 6.795, 14.388], [8.361, 3.882, 13.246], [3.663, 3.129, 21.526], [3.695, 7.133, 13.521], [2.257, 4.838, 19.848], [8.864, 8.375, 23.48], [3.065, 10.31, 19.058], [10.161, 3.124, 23.108], [2.249, 8.377, 22.007], [4.913, 3.125, 23.11], [6.384, 10.125, 21.718], [1.779, 8.743, 16.259], [1.493, 0.142, 15.594], [8.913, 6.624, 21.522], [0.078, 9.756, 19.676], [8.863, 1.377, 23.48], [10.16, 6.624, 23.108], [10.162, 10.124, 23.109], [7.498, 1.375, 22.004], [1.93, 1.942, 16.205], [7.6, 8.361, 19.811], [6.796, 3.182, 19.337], [3.618, 9.109, 17.366], [8.913, 10.123, 21.523], [3.615, 8.378, 23.483], [7.006, 7.171, 15.779], [2.637, 3.84, 17.177], [3.614, 4.881, 23.484], [2.248, 4.878, 22.008], [8.56, 6.534, 19.208], [8.756, 2.045, 15.145], [0.805, 4.875, 23.53], [3.614, 1.378, 23.483], [8.864, 4.876, 23.481], [1.136, 6.627, 21.719], [1.694, 3.138, 14.577], [8.914, 3.125, 21.522], [6.057, 8.374, 23.528], [7.079, 1.261, 19.855], [6.386, 3.124, 21.719], [7.747, 6.464, 17.464], [4.912, 10.124, 23.109], [3.108, 3.155, 18.97], [0.258, 7.533, 15.643], [6.056, 1.374, 23.531], [8.014, 3.048, 17.824], [1.135, 3.125, 21.721], [1.135, 10.127, 21.72], [7.499, 4.875, 22.005], [1.246, 9.976, 18.125], [2.248, 1.376, 22.008], [1.394, 6.617, 19.268], [2.124, 8.552, 19.951], [7.498, 8.375, 22.005], [7.147, 9.984, 18.791], [2.044, 7.017, 17.536], [3.007, 8.348, 14.819], [3.663, 10.126, 21.524], [4.912, 6.624, 23.108], [6.384, 6.624, 21.718], [3.664, 6.628, 21.524], [7.515, 4.933, 19.928], [9.147, 0.143, 18.596], [0.806, 8.375, 23.532], [6.038, 8.531, 17.326], [2.169, 1.434, 19.939], [8.996, 1.612, 17.028], [5.238, 6.585, 15.015], [7.284, 0.293, 16.826], [0.806, 1.374, 23.532], [5.092, 9.921, 18.915], [6.056, 4.874, 23.53], [10.241, 5.482, 18.865], [3.256, 1.395, 17.715], [0.749, 5.133, 16.603], [3.65, 8.916, 9.432], [10.166, 7.919, 19.369], [3.941, 5.346, 16.26], [4.901, 9.086, 17.749], [0.335, 2.281, 17.331], [5.004, 3.492, 18.798], [2.927, 0.491, 11.818], [4.31, 3.444, 13.211], [7.705, 8.989, 15.332], [6.998, 10.084, 15.635], [6.96, 1.754, 13.165], [10.326, 3.29, 19.524], [8.498, 6.446, 14.676]]}, "structure_after_r2SCAN": {"cell_angstrom": [10.5, 10.5, 29.0], "elements": "O Si O Si O O O O O O Si O Si O O O O Si O Si O O O Si O O Si O O O O Si Si Si O O Si O Si O O O O O O O Si Si Si O Si O Si Si O Si O O O O Si O Si Si O O O O O O Si O O Hf O O Hf Hf Hf Hf O Hf O O Hf O Hf Hf Hf Hf O Hf O O O Hf O O Hf Hf O O O O O O O O O O O Hf Hf O O O O O Hf O Hf Hf O Hf Hf O O O Hf O O O O O O O Hf O O O O O O O Ag Ag O Ag B O O Ag Ag O B O Ag O", "tags": "01110011101001001010010001100110000011100011000111010000011110111111101121121222211212222111122112211222212212121121222121121112222112111112121111111111111111", "positions_angstrom": [[3.092, 1.121, 7.834], [0.58, 8.278, 11.882], [5.335, 6.065, 9.944], [6.911, 10.312, 10.866], [2.183, 6.984, 6.042], [3.866, 6.94, 8.083], [1.797, 2.546, 9.634], [-0.009, 7.443, 10.614], [4.2, 1.614, 13.151], [9.058, 6.115, 8.752], [5.589, 0.846, 13.231], [5.565, 9.463, 7.675], [1.804, 0.98, 8.799], [0.355, 4.803, 9.889], [3.583, 2.873, 6.02], [0.832, 9.074, 6.681], [0.328, 9.91, 11.737], [8.568, 6.41, 7.241], [2.072, 10.346, 9.86], [7.041, 9.083, 8.237], [3.903, 4.361, 8.317], [10.126, 7.821, 13.092], [1.005, 6.893, 8.354], [4.42, 4.039, 6.802], [9.868, 6.897, 6.352], [5.092, 7.284, 12.21], [8.366, 2.299, 13.569], [9.535, 0.22, 5.673], [8.294, 2.97, 8.302], [9.528, 1.406, 10.234], [5.688, 10.302, 11.936], [8.001, 0.454, 6.206], [0.483, 0.132, 6.408], [3.167, 1.306, 6.229], [6.786, 10.088, 5.468], [8.024, 4.979, 6.619], [1.372, 4.385, 13.52], [5.842, 4.597, 12.152], [7.505, 4.452, 11.954], [7.524, 7.674, 7.483], [7.779, 2.079, 6.027], [0.487, 0.898, 7.854], [6.832, 9.042, 9.834], [7.56, 6.048, 11.51], [7.997, 10.326, 7.735], [5.934, 3.531, 7.009], [3.774, 6.914, 6.439], [8.201, 2.258, 9.764], [1.662, 3.994, 10.397], [5.729, 0.208, 14.719], [7.532, 3.424, 6.951], [2.709, 5.333, 13.632], [3.947, 5.738, 9.19], [5.308, 9.598, 6.078], [4.627, 8.132, 5.727], [0.841, 7.464, 6.83], [4.285, 0.281, 5.661], [6.962, 1.196, 9.989], [8.279, 10.094, 11.674], [2.154, 7.924, 12.102], [9.63, 0.478, 11.599], [4.343, 5.45, 5.975], [10.482, 6.315, 9.474], [5.907, 6.138, 11.462], [7.924, 3.505, 10.741], [0.129, 5.372, 13.944], [1.413, 3.78, 12.001], [2.83, 5.222, 10.285], [9.588, 1.563, 12.803], [1.712, 0.873, 5.596], [9.837, 6.802, 14.304], [8.296, 3.902, 13.245], [3.325, 3.106, 21.467], [3.526, 7.125, 13.518], [1.939, 4.818, 19.796], [8.525, 8.352, 23.421], [2.76, 10.276, 19.008], [9.822, 3.101, 23.049], [1.911, 8.354, 21.948], [4.574, 3.102, 23.051], [6.046, 10.102, 21.659], [1.511, 8.729, 16.204], [1.233, 0.128, 15.54], [8.574, 6.601, 21.464], [-0.236, 9.739, 19.616], [8.525, 1.354, 23.421], [9.822, 6.601, 23.049], [9.823, 10.1, 23.05], [7.159, 1.352, 21.946], [1.637, 1.926, 16.167], [7.275, 8.344, 19.745], [6.485, 3.16, 19.286], [3.324, 9.087, 17.306], [8.574, 10.1, 21.464], [3.276, 8.354, 23.425], [6.785, 7.189, 15.688], [2.346, 3.827, 17.147], [3.276, 4.858, 23.425], [1.91, 4.855, 21.95], [8.255, 6.518, 19.161], [8.568, 2.018, 15.117], [0.466, 4.852, 23.472], [3.276, 1.355, 23.424], [8.526, 4.853, 23.422], [0.797, 6.604, 21.66], [1.456, 3.157, 14.557], [8.576, 3.102, 21.463], [5.719, 8.351, 23.469], [6.772, 1.237, 19.794], [6.047, 3.101, 21.66], [7.529, 6.526, 17.375], [4.573, 10.101, 23.05], [2.787, 3.131, 18.938], [-0.007, 7.511, 15.608], [5.718, 1.351, 23.472], [7.67, 3.042, 17.75], [0.796, 3.102, 21.662], [0.797, 10.104, 21.661], [7.16, 4.852, 21.946], [0.938, 9.922, 18.061], [1.909, 1.353, 21.95], [1.09, 6.602, 19.212], [1.808, 8.536, 19.897], [7.159, 8.352, 21.946], [6.841, 9.961, 18.719], [1.757, 6.988, 17.492], [2.771, 8.311, 14.79], [3.325, 10.103, 21.466], [4.573, 6.601, 23.05], [6.046, 6.601, 21.659], [3.325, 6.604, 21.465], [7.18, 4.926, 19.862], [8.839, 0.121, 18.539], [0.468, 8.352, 23.473], [5.742, 8.52, 17.245], [1.849, 1.394, 19.885], [8.688, 1.609, 17.004], [5.02, 6.51, 14.975], [6.992, 0.281, 16.756], [0.468, 1.351, 23.473], [4.788, 9.906, 18.85], [5.718, 4.85, 23.471], [9.934, 5.462, 18.821], [2.94, 1.371, 17.67], [0.42, 5.1, 16.554], [3.641, 8.778, 10.317], [9.858, 7.903, 19.326], [3.683, 5.296, 16.252], [4.61, 9.07, 17.683], [0.036, 2.259, 17.298], [4.685, 3.446, 18.774], [2.832, 0.774, 11.709], [4.387, 3.688, 13.837], [7.319, 9.028, 15.178], [6.681, 10.154, 15.531], [6.915, 1.784, 13.045], [10.027, 3.244, 19.459], [8.274, 6.497, 14.557]]}, "run_times": ["melt and quench of 2 cells with the learned potential PET-MAD, 64 runs (158 atoms): 3,214 to 6,331 s each on 4 vCPUs (AMD EPYC, Intel Xeon).", "r²SCAN relaxation, 126 runs (158 atoms): 135 to 856 s each on 16 vCPUs (AMD EPYC, Intel Xeon).", "HSE06 single point, 4 runs (158 atoms): 378 to 540 s each on 16 vCPUs (AMD EPYC)."]}